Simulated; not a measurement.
{"formula": "RbCoRhSe3", "space_group": "P2_1/m", "property": "relaxed structure and formation energy", "method": {"name": "r²SCAN", "program": "dft", "known_error": "On compounds other than oxides and halides in our tests, it missed measured formation enthalpies by 0.06 eV per atom and volumes by 1.6% on average. Its competing phases and elements may have used any of our builds. Put on one zero, their energies agreed within 0.13 meV per atom in nine of ten, but about one magnetic run in fifty ended in another state."}, "notes": ["A learned potential took the relaxation's first steps, and DFT finished it. No distortion of lower symmetry was looked for, except any that an order of spins or orbitals brings, so the crystal may be unstable against one.", "The hull is built from a list of measured and predicted phases of these elements, in the same method. Most of those were relaxed by a learned potential and then loosely by DFT, which in a few left the potential's cell as it was.", "In our tests the cohesive energies of 22 transition metals missed by 0.4 eV per atom on average, and a compound carries its elements' errors in proportion.", "A label such as Se1 counts that element's sites, in the structure's order.", "Our list of phases has no other structure of this formula, so none was compared.", "Its gap is called direct or indirect in the zone of the magnetic cell, which is twice as large as the crystal's primitive cell and folds its bands.", "r²SCAN's large moments can open a gap in a chalcogenide or pnictide of Fe, Co or Ni that is really a metal, as FeSe is, though a real gap may also be over twice as wide.", "r²SCAN can choose the wrong magnetic order, or give one to a crystal that really has none."], "caution": "Some of these results are doubtful; see the notes after them.", "structure": {"cell": {"a": 8.679, "b": 3.802, "c": 9.746, "beta": 115.28}, "sites": [["Rb", "2e", 0.2341, 0.25, 0.255], ["Co", "2e", 0.0826, 0.25, 0.5983], ["Rh", "2e", 0.6729, 0.25, 0.1526], ["Se", "2e", 0.1327, 0.25, 0.8561], ["Se", "2e", 0.525, 0.25, 0.8723], ["Se", "2e", 0.7718, 0.25, 0.4436]], "relaxed_in": "r²SCAN", "before_relaxation": {"source": "a calculated one from the Alexandria database", "space_group": "P2_1/m", "cell": {"a": 8.753, "b": 3.807, "c": 9.714, "beta": 116.31}, "sites": [["Rb", "2e", 0.2379, 0.25, 0.2585], ["Co", "2e", 0.084, 0.25, 0.602], ["Rh", "2e", 0.684, 0.25, 0.1568], ["Se", "2e", 0.1285, 0.25, 0.8563], ["Se", "2e", 0.5176, 0.25, 0.8672], ["Se", "2e", 0.7887, 0.25, 0.4503]]}}, "values": {"formation_energy_eV_per_atom": -0.696, "energy_above_hull_meV_per_atom": 5, "cohesive_energy_eV_per_atom": 3.78, "band_gap_eV": 0.66, "gap_is_direct": false, "least_direct_gap_eV": 0.8, "density_g_per_cm3": 5.53, "volume_Å3_per_atom": 24.23, "magnetic_order": "antiferromagnetic", "kind_of_order_is_decided_in_this_method": true, "net_moment_μB_per_formula_unit": 0.0, "dimensions_of_bonding": 3, "is_polar": false, "nearest_neighbours_Å": {"Co–Se": 2.36, "Rh–Se": 2.47, "Rb–Se": 3.43}, "neighbours": {"Rb": "8 Se (7 at 3.43 to 3.60 and 1 at 4.22 Å), 2 Rb at 3.80 Å and 3 Co (2 at 4.07 and 1 at 4.08 Å)", "Co": "4 Se (1 at 2.36, 2 at 2.41 and 1 at 2.47 Å) and 2 Co at 2.64 Å [CoSe₄ tetrahedron, angles 104 to 114°]", "Rh": "6 Se at 2.47 to 2.59 Å [RhSe₆ octahedron, angles 82 to 99°]", "Se1": "1 Co at 2.36 Å, 2 Rh at 2.57 Å and 3 Rb (2 at 3.46 and 1 at 3.60 Å)", "Se2": "3 Rh (1 at 2.47 and 2 at 2.50 Å) and 2 Rb at 3.43 Å", "Se3": "3 Co (2 at 2.41 and 1 at 2.47 Å), 1 Rh at 2.59 Å and 3 Rb (2 at 3.52 and 1 at 4.22 Å)"}, "shortest_distances_of_other_pairs_Å": {"Co–Rh": 3.1, "Rh–Rh": 3.72}, "lowest_mixture_of_other_formulas": [{"formula": "RbRh5Se8", "space_group": "C2/m", "share_of_atoms": 0.467, "formation_energy_eV_per_atom": -0.62, "structure_is_from": "Alexandria"}, {"formula": "Rb2Co3Se4", "space_group": "Ibam", "share_of_atoms": 0.45, "formation_energy_eV_per_atom": -0.731, "structure_is_by_analogy": true}, {"formula": "Rb2CoSe2", "space_group": "Ibam", "share_of_atoms": 0.083, "formation_energy_eV_per_atom": -0.994, "structure_is_from": "the Materials Project"}], "energy_above_that_mixture_meV_per_atom": 5}, "notes_on_the_results": {"notes": ["Through its 4 Se, Co shares edges with 2 Co and 2 Rh, and corners with 2 Co (Co–Se–Co 104°) and 1 Rh. Through its 6 Se, Rh shares edges with 2 Co and 4 Rh, and a corner with 1 Co. That count leaves out Rb.", "The formation energy is relative to bcc Rb, ferromagnetic fcc Co (lower in r²SCAN than its usual form), fcc Rh and trigonal Se.", "In its magnetic order, a distortion strains the crystal by up to 1.2% and shifts atoms by up to 0.08 Å, which is averaged out in the structure that is given."]}, "run_times": {"relaxation_and_ground_state": ["The learned potential PET-OMat, first guess at the structure, which DFT may not use (12 atoms): 11 s on 4 vCPUs (Intel Xeon).", "r²SCAN single point, 2 runs (12 atoms): 15 s (120 k-points, light settings) and 21 s (36 k-points, spin-polarised) on 4 vCPUs (AMD EPYC).", "r²SCAN single point, 15 runs (spin-polarised): from 12 s (12 atoms, 120 k-points, light settings) to 49 s (24 atoms, 72 k-points) on 16 vCPUs, summing to 5.9 min.", "r²SCAN relaxation, 2 runs (spin-polarised): 36 s (12 atoms, 144 k-points, 6 steps) and 59 s (24 atoms, 36 k-points, 8 steps) on 16 vCPUs.", "r²SCAN single point with band energies, 2 runs (24 atoms, 72 k-points, spin-polarised): 79 s (bands at 59 k-points) and 3.4 min (bands at 156 k-points) on 16 vCPUs.", "Together these used 3.3 vCPU-hours."]}}